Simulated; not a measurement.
{"material": "amorphous Ta₄₀La₃₆Hf₂₄ oxide", "family": "amorphous high-κ oxides", "design": {"base": "Hf", "second": "La", "second_percent": 36, "third": "Ta", "third_percent": 40, "fourth": null, "fourth_percent": 0, "nitrogen": 0}, "nominal_atomic_percent": {"Hf": 7.95, "La": 11.92, "O": 66.89, "Ta": 13.25}, "method": "One cell of this glass, which learned potentials quenched from the melt and DFT then relaxed. One cell's values scatter about the glass's. Springs kept the hot anions from pairing. So fast a quench leaves more disorder than a real glass has, and the composition may really crystallise or unmix. VASP then calculated the cells in r²SCAN+rVV10 at one k-point, without spin. A cell counts as relaxed if no force is over 0.15 eV/Å. A learned potential proposes how the ions follow a strain or a field, and directions in which it slides are pinned. That can leave one cell's modulus a fifth too high. The moduli are Voigt's averages, an upper bound. Neighbours are counted within 1.32 times the cation's usual distance to its three nearest anions, and their means are over the cations. The mean bond length averages each kind of bond's median. The formation energy is from the elements' crystals and molecules, whose runs had their own cutoff and k-meshes, with no correction. The electrons' responses are plain r²SCAN's. The spectrum is of independent electrons on a finer mesh, with the empty bands raised by HSE06's shift. Tauc's line is fitted where α is 30,000 to 200,000 per cm, and no gap is given where it ends well below the cells' lowest transitions. The index is at 633 nm, from ε∞ in a finite field, with that spectrum's dispersion.", "check_against_measurements": {"summary": "Against measurements on dense films and bulk glasses of oxides and oxynitrides, this method's mean error, and its root-mean-square error in a change, were: density 1% low and 5% (45 cases); Young's modulus 18% low and 21% (29 cases); index 1% high and 3% (34 cases); dielectric constant κ 3% low and 37% (76 cases); Tauc gap 13% low and 23% (31 cases, and 1 with no value). Over amorphous materials of all sorts, they were 1% high and 2% for 50 bond lengths, and 1% high and 13% for 53 coordination numbers. No formation energy or thermal conductivity was compared.", "properties": {"density": {"bar": "met", "least_change_taken_as_resolved": "12%"}, "Young's modulus": {"bar": "missed, with an error in a change of 21% (23% among films), against a bar of 11% and 64% for predicting no change", "least_change_taken_as_resolved": "26%"}, "refractive index": {"bar": "missed, with an error in a change of 4.1% among films, against a bar of 3.5% and 19% for predicting no change", "least_change_taken_as_resolved": "7%"}, "dielectric constant κ": {"bar": "missed, with an error in a change of 37% (45% among films), against a bar of 15% and 90% for predicting no change", "least_change_taken_as_resolved": "57%"}, "Tauc gap": {"bar": "missed, with an error in a change of 23%, against a bar of 9% and 39% for predicting no change", "least_change_taken_as_resolved": "26%"}, "mean bond length": {"bar": "missed, with an error in a change of 2.7% among films, against a bar of 2% and 22% for predicting no change", "least_change_taken_as_resolved": "4%"}, "mean coordination number": {"bar": "missed, with an error in a change of 13% (15% among films), against a bar of 10% and 69% for predicting no change", "least_change_taken_as_resolved": "17%"}}}, "known_limit": "In the comparison with measurements, five of nine films with much La or Zr had a calculated κ of 1.6 to 1.8 times the measured one, though two of LaLuO₃ had a third too little. So a rise in κ that comes from adding either may not be real.", "atoms_in_the_cell": {"Hf": 8, "La": 11, "O": 65, "Ta": 13}, "density_g_per_cm3": 7.619, "youngs_modulus_gpa": 72.359, "mean_coordination": 6.344, "mean_bond_length_angstrom": 2.2, "formation_energy_ev_per_atom": -3.471, "bulk_modulus_gpa": 83.8, "shear_modulus_gpa": 26.679, "failures": [], "structure_from_the_learned_potential": {"cubic_cell_side_angstrom": 11.175, "positions_angstrom": {"Hf": [[7.927, 3.668, 10.041], [2.234, 1.723, 6.235], [0.892, 4.999, 5.205], [7.586, 9.535, 6.621], [0.545, 6.622, 2.142], [10.441, 4.986, 7.944], [5.364, 5.651, 10.39], [7.303, 1.281, 8.187]], "La": [[9.237, 7.726, 9.734], [10.56, 10.912, 5.503], [9.042, 6.612, 4.823], [10.562, 0.931, 9.076], [3.956, 2.378, 9.294], [4.216, 9.192, 8.455], [2.533, 9.708, 3.604], [6.255, 9.426, 2.909], [4.015, 6.318, 3.365], [5.207, 2.16, 2.682], [9.035, 3.02, 2.646]], "O": [[3.866, 4.951, 9.127], [1.872, 7.543, 3.254], [7.474, 5.068, 5.839], [0.066, 10.013, 3.33], [6.799, 9.998, 0.552], [0.574, 1.183, 7.126], [11.152, 3.376, 9.035], [4.428, 4.284, 0.511], [1.848, 0.553, 2.068], [2.349, 5.548, 1.687], [10.554, 1.603, 3.596], [5.233, 5.275, 6.77], [10.012, 7.628, 2.894], [7.56, 8.408, 8.307], [10.253, 4.552, 6.028], [4.222, 1.411, 4.813], [8.408, 7.586, 0.757], [4.194, 10.914, 10.174], [7.042, 4.746, 0.413], [6.519, 10.623, 5.109], [1.632, 0.569, 4.656], [9.493, 5.026, 9.86], [10.661, 9.662, 9.444], [2.887, 5.474, 5.307], [3.554, 1.928, 0.471], [6.07, 10.795, 7.697], [2.916, 2.981, 2.769], [3.963, 9.894, 5.991], [6.641, 7.716, 6.061], [6.095, 2.198, 6.739], [4.386, 8.459, 3.547], [7.363, 1.554, 1.54], [8.485, 10.277, 2.588], [0.284, 7.01, 5.699], [8.723, 6.276, 7.618], [8.668, 2.741, 8.358], [0.002, 5.627, 0.418], [1.45, 0.156, 10.443], [9.113, 9.008, 5.517], [7.208, 2.683, 4.215], [8.205, 0.52, 9.935], [9.96, 10.695, 0.606], [1.285, 5.249, 7.358], [6.291, 2.416, 9.61], [5.417, 7.157, 8.889], [8.481, 5.2, 2.696], [3.628, 0.829, 7.472], [11.073, 6.96, 8.54], [3.107, 3.357, 7.145], [4.489, 11.039, 2.094], [11.149, 5.252, 3.464], [1.409, 3.06, 4.864], [5.586, 6.823, 0.847], [2.447, 9.462, 0.846], [2.043, 8.627, 9.289], [0.595, 3.094, 1.543], [6.84, 5.116, 9.064], [0.899, 9.435, 6.716], [2.986, 7.272, 7.295], [0.053, 8.367, 0.741], [8.742, 0.065, 7.221], [6.851, 7.144, 3.222], [1.821, 3.647, 10.562], [9.466, 2.849, 0.13], [5.122, 4.199, 4.096]], "Ta": [[1.016, 9.489, 10.561], [3.349, 5.262, 7.259], [3.29, 0.006, 0.604], [10.07, 9.368, 2.125], [7.383, 6.33, 1.613], [6.808, 6.523, 7.52], [8.074, 0.073, 0.601], [2.695, 3.815, 1.054], [11.046, 3.93, 10.898], [1.197, 1.9, 3.181], [1.101, 7.699, 7.243], [4.999, 0.221, 6.051], [6.276, 3.723, 5.473]]}}, "structure_relaxed_by_dft": {"cubic_cell_side_angstrom": 11.143, "positions_angstrom": {"Hf": [[7.905, 3.633, 10.091], [2.291, 1.68, 6.139], [0.877, 4.927, 5.217], [7.595, 9.479, 6.648], [0.53, 6.573, 2.22], [10.306, 4.694, 7.9], [5.35, 5.66, 10.387], [7.424, 1.37, 8.078]], "La": [[9.255, 7.509, 9.769], [10.526, 10.9, 5.397], [9.029, 6.594, 4.885], [10.669, 0.752, 8.988], [4.105, 2.276, 9.12], [4.216, 9.171, 8.39], [2.466, 9.694, 3.48], [6.209, 9.519, 2.75], [3.996, 6.37, 3.404], [5.255, 2.278, 2.665], [9.01, 3.108, 2.774]], "O": [[3.891, 4.882, 9.118], [1.845, 7.491, 3.385], [7.395, 5.096, 5.85], [11.142, 9.945, 3.25], [6.812, 10.158, 0.391], [0.596, 1.211, 7.011], [11.04, 3.148, 9.156], [4.503, 4.247, 0.608], [1.802, 0.52, 1.973], [2.338, 5.552, 1.747], [10.536, 1.611, 3.584], [5.187, 5.244, 6.8], [9.989, 7.573, 2.957], [7.629, 8.324, 8.322], [10.162, 4.44, 5.939], [4.24, 1.367, 4.779], [8.404, 7.786, 0.905], [4.184, 10.931, 10.062], [7.093, 4.879, 0.392], [6.563, 10.565, 5.067], [1.649, 0.535, 4.567], [9.474, 4.959, 9.841], [10.676, 9.407, 9.392], [2.865, 5.429, 5.334], [3.263, 1.993, 0.191], [6.146, 10.808, 7.678], [2.933, 2.907, 2.668], [4.061, 9.774, 5.983], [6.578, 7.727, 6.114], [6.023, 2.186, 6.754], [4.363, 8.545, 3.397], [7.35, 1.641, 1.566], [8.45, 10.361, 2.523], [0.296, 6.912, 5.784], [8.708, 6.159, 7.613], [8.604, 3.005, 8.176], [10.868, 5.647, 0.59], [1.414, 0.056, 10.367], [9.113, 8.964, 5.534], [7.141, 2.715, 4.272], [8.361, 0.785, 9.874], [9.943, 10.578, 0.515], [1.244, 4.9, 7.352], [6.35, 2.374, 9.585], [5.395, 7.151, 8.902], [8.33, 5.249, 2.801], [3.599, 0.703, 7.399], [11.054, 6.72, 8.539], [3.24, 3.257, 7.057], [4.495, 0.049, 1.96], [11.065, 5.156, 3.477], [1.474, 3.032, 4.781], [5.565, 6.852, 0.905], [2.54, 9.419, 0.797], [2.072, 8.502, 9.277], [0.633, 3.064, 1.488], [6.804, 5.093, 9.078], [0.812, 9.437, 6.764], [2.876, 7.171, 7.305], [0.109, 8.283, 0.804], [8.793, 0.097, 7.186], [6.808, 7.272, 3.261], [1.724, 4.133, 10.544], [9.366, 2.911, 0.31], [5.071, 4.246, 4.094]], "Ta": [[1.041, 9.345, 10.565], [3.256, 5.179, 7.281], [3.243, 0.077, 0.511], [9.937, 9.27, 2.064], [7.356, 6.44, 1.676], [6.793, 6.466, 7.531], [8.125, 0.211, 0.563], [2.698, 3.853, 0.983], [10.958, 3.963, 10.944], [1.215, 1.89, 3.109], [1.027, 7.7, 7.328], [5.054, 0.18, 6.015], [6.163, 3.766, 5.525]]}}, "run_times": ["melt and quench on the learned potential PET-MAD-S 1.6 (with VASP's single points, to correct its pressure), 6 runs (97 to 103 atoms): 6,123 to 11,143 s each on 4 vCPUs (AMD EPYC).", "r²SCAN+rVV10 relaxation in VASP, 6 runs (97 to 103 atoms): 510 to 6,084 s each on 16 vCPUs (AMD EPYC).", "r²SCAN response to a field in VASP, 4 runs (97 to 103 atoms): 1,760 to 4,376 s each on 16 vCPUs (AMD EPYC).", "r²SCAN+rVV10 force constants in VASP, 4 runs (97 to 103 atoms): 652 to 1,255 s each on 16 vCPUs (AMD EPYC, Intel Xeon).", "r²SCAN+rVV10 elastic constants in VASP, 5 runs (97 to 103 atoms): 1,685 to 2,225 s each on 16 vCPUs (AMD EPYC, Intel Xeon).", "HSE06 levels in VASP, 4 runs (97 to 103 atoms): 532 to 574 s each on 16 vCPUs (AMD EPYC).", "r²SCAN optical spectrum in VASP, 4 runs (97 to 103 atoms): 1,161 to 1,778 s each on 16 vCPUs (AMD EPYC).", "r²SCAN+rVV10 elastic constants in VASP, with no result: 2,021 s on 16 vCPUs (AMD EPYC)."]}